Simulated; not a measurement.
{"formula": "La4AgIn3", "space_group": "P4/mmm", "property": "orbital make-up of the electronic states", "method": {"name": "r²SCAN, with Löwdin's projections of the states", "program": "our DFT code", "known_error": "In our tests on 61 crystals, our DFT code and VASP agreed within 0.05 eV on a centre and 1 point on a share nine times in ten, but another choice of orbitals often changes a share by 10 to 60% of itself, and typically moves a centre by 0.1 eV, or by 0.3 for an early metal's d and 0.7 for a metal's p."}, "notes": ["Our DFT code projects the states on free atoms' orbitals, made orthogonal by Löwdin's method, and our own script averages over energy, so counts and shares are approximate.", "A shell's centre is the mean energy of the middle 80% of its filled states, over all its element's atoms, and its marks are the means around their 10% and 90% points. Its count includes its share of the bonds, so a formally empty shell has one too.", "Energies are from the Fermi level, and states are counted down to −12 eV, or −17 for La 5d, In 5s and In 5p. A shell may have gaps between its marks, so its centre is a mean and needn't be a level. Weight in a distant band can pull a mark far out, and the centre too.", "Densities of states are of both spins, and are converged to about 5%, except beside narrow peaks and in dips. Those at the Fermi level are averaged over about 0.1 eV, so beside a steep edge they take in its tail.", "The rest of the states lies in shells that aren't named, such as most elements' outer s, or in no orbital, as between the atoms. Most metals' empty p shells aren't projected on, so their neighbours' counts and shares take in part of that weight.", "The d shell of La is wide enough to take in part of the neighbours' states, so its weight in the filled states and at the Fermi level can be too high.", "The f shell of La is empty in the free atom, so its count is mixed in from other states, and its weight in the filled states and at the Fermi level depends much on the projection.", "These states are calculated without spin–orbit coupling, which would split In 5p."], "caution": "The crystal's structure or ground state is in some doubt; see the notes after the results.", "structure": {"cell": {"a": 3.754, "c": 17.074}, "sites": [["La", "2g", 0, 0, 0.1163], ["La", "2g", 0, 0, 0.3714], ["Ag", "1c", 0.5, 0.5, 0], ["In", "1d", 0.5, 0.5, 0.5], ["In", "2h", 0.5, 0.5, 0.2407]], "relaxed_in": "r²SCAN", "starting_structure": "a calculated one from the Alexandria database"}, "values": {"filled_shells": {"La 5d": {"electrons_per_atom": 2.2, "centre_eV": -1.67, "lower_mark_eV": -5.1, "upper_mark_eV": -0.2}, "La 4f": {"electrons_per_atom": 0.1, "centre_eV": -1.06, "lower_mark_eV": -4.0, "upper_mark_eV": -0.2}, "Ag 4d": {"electrons_per_atom": 9.7, "centre_eV": -5.0, "lower_mark_eV": -5.2, "upper_mark_eV": -4.7}, "In 5s": {"electrons_per_atom": 1.2, "centre_eV": -5.28, "lower_mark_eV": -6.2, "upper_mark_eV": -3.4}, "In 5p": {"electrons_per_atom": 2.0, "centre_eV": -1.4, "lower_mark_eV": -3.7, "upper_mark_eV": -0.4}}, "states_at_the_fermi_level_per_eV_per_atom": 0.71, "mean_states_per_eV_per_atom_in_ranges_from_the_fermi_level": {"−1.5 to 0 eV": 0.79, "−0.3 to 0 eV": 0.79, "0 to 0.3 eV": 0.72, "0 to 1.5 eV": 1.09}, "shares_at_the_fermi_level_percent": {"La 5d": 65, "In 5p": 18, "La 4f": 7, "In 5s": 2, "Ag 4d": 1, "the rest": 7}, "states_at_the_fermi_level_per_eV_per_atom_of_its_element": {"La 5d": 0.93, "La 4f": 0.095, "Ag 4d": 0.052, "In 5s": 0.04, "In 5p": 0.34}}, "ground_state": {"method": "r²SCAN", "program": "our DFT code", "energy_above_hull_meV_per_atom": 21, "magnetic_order": "ferrimagnetic", "kind_of_order_is_decided_in_this_method": false}, "notes_on_the_results": {"notes": ["Within 1.5 eV of the Fermi level the density of states, per eV and atom and averaged over about 0.1 eV, is highest (1.94) at the upper end of that range. Within 1.5 eV of the Fermi level it is lowest (0.63) at −1.20 eV.", "The remaining notes are on the crystal's structure and ground state.", "The magnetic order is undecided, since the lowest states are too close to rank with confidence. DFT often gives a metal weak moments that the real one lacks, so this one's may not be real."]}, "run_times": {"this_property": ["Our DFT code, r²SCAN single point with density of states (8 atoms, 300 k-points, 1,296-point k-mesh for the density of states, spin-polarised): 52 s on 16 vCPUs (AMD EPYC)."]}}